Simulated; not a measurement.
{"formula": "Hf2CuN", "space_group": "Cmcm", "property": "Bader charges", "method": {"name": "r²SCAN, with Bader's analysis of the density", "program": "our DFT code", "known_error": "In our tests on over 100 crystals, our DFT code's and VASP's mean charges of an element differed by 0.01 e in the median, and by about 0.3 e at most, in perchlorates, where our DFT code's match a calculation with all the electrons."}, "notes": ["Sites are numbered by element in the order of the structure's list, and are given only where an element's atoms differ by 0.05 e or more.", "A Bader charge is not an oxidation state: in a salt it's usually smaller, and in an alloy it also counts how the atoms share the space.", "Our own script averages the atoms' charges, and gives any maximum of the density on a bond between two like atoms of a non-metal or metalloid to those atoms.", "Electrons between the atoms, as in an electride, count as an atom's unless the density has a maximum there.", "The values leave out spin–orbit coupling."], "structure": {"cell": {"a": 3.196, "b": 16.365, "c": 4.397}, "sites": [["Hf", "4c", 0, 0.0995, 0.25], ["Hf", "4c", 0, 0.292, 0.25], ["Cu", "4c", 0, 0.46, 0.25], ["N", "4c", 0, 0.6962, 0.25]], "relaxed_in": "r²SCAN", "starting_structure": "a calculated one from the Alexandria database"}, "values": {"mean_charges_e": {"Hf": 1.55, "Cu": -1.09, "N": -2.01}, "charges_of_unlike_sites_e": {"Hf1": 1.62, "Hf2": 1.48}, "mean_basin_volumes_Å3": {"Hf": 14.0, "Cu": 17.9, "N": 11.6}}, "ground_state": {"method": "r²SCAN", "program": "our DFT code", "energy_above_hull_meV_per_atom": 44, "magnetic_order": "none"}, "run_times": {"this_property": ["Our DFT code, r²SCAN single point with Bader charges (8 atoms, 972 k-points): 52 s on 4 vCPUs (AMD EPYC)."]}}